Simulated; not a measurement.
{"formula": "SrS", "space_group": "Fm-3m", "property": "spin–orbit splittings at the band edges", "method": {"name": "r²SCAN with spin–orbit coupling", "program": "dft", "known_error": "In our tests on 11 semiconductors with no atom heavier than tellurium, r²SCAN's split-off energies were typically 5% under the measured ones (in Carrier and Wei, arXiv:cond-mat/0403409), while its gaps are usually too narrow, and its spin splittings have had only one test against measurement (Sakano et al., arXiv:1205.3005)."}, "notes": ["The bands, and so the gap, were made self-consistent with spin–orbit coupling, with no atom moved.", "The crystal has an inversion, which with time reversal keeps every level twofold, so no band's spins are split.", "The remaining notes are on the crystal's structure and ground state.", "The gap in r²SCAN+rVV10 is typically 20 to 30% too narrow, by our tests."], "structure": {"cell": {"a": 6.017}, "sites": [["Sr", "4a", 0, 0, 0], ["S", "4b", 0.5, 0.5, 0.5]], "relaxed_in": "r²SCAN+rVV10", "starting_structure": "a measured one from the Crystallography Open Database"}, "values": {"r²SCAN_gap_without_the_coupling_eV": 2.9, "r²SCAN_gap_with_the_coupling_eV": 2.86, "valence_top_at": "Γ", "conduction_bottom_at": "X", "valence_split_off_energy_eV": 0.1, "valence_spin_splitting_meV": 0, "valence_spin_splitting_coefficient_α_eV_Å": 0, "conduction_spin_splitting_meV": 0, "conduction_spin_splitting_coefficient_α_eV_Å": 0}, "measured": ["The measured band gap is 4.32 eV, at an unstated temperature, taken here to be of the form with space group Fm-3m (quoted by Chaudhry et al., arXiv:1401.2177, 2014).", "A measured gap includes the effects of vibrations and of spin–orbit coupling, which usually narrow it, and an optical one is lower again by the exciton's binding. Where the gap is indirect, a value that isn't said to be direct or indirect may be the lowest direct gap.", "Measured: band gap 4.3 eV (face-centred cubic).", "Measured: band gap 4.1 eV.", "Measured: band gap 4.3 eV (rock salt, indirect)."], "ground_state": {"method": "r²SCAN+rVV10", "program": "dft", "energy_above_hull_meV_per_atom": 0, "magnetic_order": "none"}, "notes_on_the_results": {"notes": ["Without the coupling, the valence edge at Γ is a threefold level. With it, the edge there is fourfold, counting spins, and a twofold level lies 104 meV lower, which is the split-off energy.", "Without the coupling, the conduction edge isn't a threefold level that lies clear of the other bands, so it gets no split-off energy."]}, "run_times": {"this_property": ["r²SCAN single point, 2 runs (2 atoms): 1 s (6×6×6 k-mesh) and 1 s (9×9×9 k-mesh) on 4 vCPUs (Intel Xeon).", "r²SCAN single point with band energies, 2 runs (2 atoms, 6×6×6 k-mesh): 1 s (bands at 46 k-points) and 1 s (bands at 6 k-points) on 4 vCPUs (Intel Xeon).", "r²SCAN+SOC single point with band energies (2 atoms, 6×6×6 k-mesh, with a search for the band edges): 7 s on 4 vCPUs (Intel Xeon).", "Together these used 44 vCPU-seconds."]}}